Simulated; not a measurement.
{"formula": "YAu6Zn6", "space_group": "Immm", "property": "relaxed structure and formation energy", "method": {"name": "r²SCAN", "program": "dft", "known_error": "On alloys and other crystals with few anions or none in our tests, it missed measured formation enthalpies by 0.05 eV per atom and volumes by 1.5% on average. Its competing phases and elements may have used any of our builds. Put on one zero, their energies agreed within 0.13 meV per atom in nine of ten, but about one magnetic run in fifty ended in another state."}, "notes": ["A learned potential took the relaxation's first steps, and DFT finished it. No distortion of lower symmetry was looked for, except any that an order of spins or orbitals brings, so the crystal may be unstable against one.", "The values with spin–orbit coupling rest on a further run, with no atom moved. All the others leave it out.", "The hull is built from a list of measured and predicted phases of these elements, in the same method. Most of those were relaxed by a learned potential and then loosely by DFT, which in a few left the potential's cell as it was.", "In our tests the cohesive energies of 22 transition metals missed by 0.4 eV per atom on average, and a compound carries its elements' errors in proportion.", "The states at the Fermi level are averaged over about 0.1 eV.", "A label such as Au1 counts that element's sites, in the structure's order.", "The formation energy is relative to hcp Y (ferromagnetic in r²SCAN, unlike the real metal; the moments lower that metal by about 40 meV per Y atom), fcc Au and hcp Zn."], "values": {"formation_energy_eV_per_atom": -0.4, "energy_above_hull_meV_per_atom": 9, "cohesive_energy_eV_per_atom": 2.98, "band_gap_eV": 0.0, "states_at_fermi_level_per_eV_per_atom": 0.3, "unenhanced_sommerfeld_coefficient_mJ_per_K2_per_mol_of_atoms": 0.71, "density_g_per_cm3": 12.75, "volume_Å3_per_atom": 16.66, "magnetic_order": "none", "formation_energy_with_spin_orbit_eV_per_atom": -0.407, "band_gap_with_spin_orbit_eV": 0.0, "states_at_fermi_level_with_spin_orbit_per_eV_per_atom": 0.31, "dimensions_of_bonding": 3, "is_polar": false, "nearest_neighbours_Å": {"Zn–Zn": 2.6, "Au–Zn": 2.68, "Y–Au": 3.0}, "neighbours": {"Y": "8 Au (2 at 3.00, 4 at 3.07 and 2 at 3.17 Å) and 12 Zn (4 at 3.38 and 8 at 3.48 Å)", "Au1": "6 Zn (2 at 2.73 and 4 at 2.77 Å), 7 Au (1 at 2.96, 4 at 3.34 and 2 at 3.37 Å) and 1 Y at 3.00 Å", "Au2": "6 Zn (4 at 2.72 and 2 at 2.75 Å), 7 Au (1 at 2.98, 2 at 3.01 and 4 at 3.34 Å) and 1 Y at 3.17 Å", "Au3": "6 Zn (4 at 2.68 and 2 at 2.71 Å), 5 Au (2 at 3.01, 1 at 3.27 and 2 at 3.37 Å) and 2 Y at 3.07 Å", "Zn1": "4 Zn at 2.67 Å, 6 Au (2 at 2.71, 2 at 2.73 and 2 at 2.75 Å) and 2 Y at 3.38 Å [distorted icosahedron]", "Zn2": "4 Zn (2 at 2.60 and 2 at 2.67 Å), 6 Au (2 at 2.68, 2 at 2.72 and 2 at 2.77 Å) and 2 Y at 3.48 Å [icosahedron]"}, "lowest_mixture_of_other_formulas": [{"formula": "YAu4Zn2", "space_group": "I4/mmm", "share_of_atoms": 0.538, "formation_energy_eV_per_atom": -0.548, "structure_is_by_analogy": true}, {"formula": "Au2Zn3", "space_group": "Cmcm", "share_of_atoms": 0.256, "formation_energy_eV_per_atom": -0.211, "structure_is_from": "Alexandria"}, {"formula": "AuZn3", "space_group": "Pm-3n", "share_of_atoms": 0.205, "formation_energy_eV_per_atom": -0.18, "structure_is_from": "the Materials Project"}], "energy_above_that_mixture_meV_per_atom": -14}, "structure": {"cell": {"a": 5.191, "b": 8.957, "c": 9.314}, "sites": [["Y", "2a", 0, 0, 0], ["Au", "4g", 0, 0.3345, 0], ["Au", "4i", 0, 0, 0.3399], ["Au", "4j", 0.5, 0, 0.1755], ["Zn", "4h", 0, 0.2584, 0.5], ["Zn", "8k", 0.25, 0.25, 0.25]], "relaxed_in": "r²SCAN", "before_relaxation": {"source": "a calculated one from the Open Quantum Materials Database", "space_group": "Immm", "cell": {"a": 5.256, "b": 9.071, "c": 9.38}, "sites": [["Y", "2a", 0, 0, 0], ["Au", "4g", 0, 0.3353, 0], ["Au", "4i", 0, 0, 0.3384], ["Au", "4j", 0.5, 0, 0.1738], ["Zn", "4h", 0, 0.2574, 0.5], ["Zn", "8k", 0.25, 0.25, 0.25]]}}, "notes_on_the_results": {"notes": ["The crystal lies 9 meV per atom above another structure of this formula, one from Alexandria in space group P6/mmm. That structure has a formation energy of −0.409 eV per atom and 16.6 Å³ per atom, and is listed with 13 atoms in its primitive cell. On its own mesh of k-points, that structure's gap is zero in r²SCAN.", "No lower state came from starting with parallel spins."]}, "run_times": {"relaxation_and_ground_state": ["The learned potential PET-MAD, first guess at the structure, which DFT may not use (13 atoms): 12 s on 4 vCPUs (AMD EPYC).", "r²SCAN single point, 4 runs (13 atoms): from 16 s (160 k-points, light settings) to 41 s (160 k-points, spin-polarised, light settings) on 4 vCPUs (Intel Xeon), summing to 1.9 min.", "r²SCAN single point (13 atoms, 500 k-points): 8 s on 16 vCPUs (AMD EPYC).", "r²SCAN relaxation, 2 runs (13 atoms): 18 s (180 k-points, 6 steps) and 20 s (500 k-points, 4 steps) on 16 vCPUs (Intel Xeon).", "r²SCAN single point with band energies (13 atoms, 256 k-points, bands at 228 k-points): 17 s on 16 vCPUs (AMD EPYC).", "r²SCAN single point with density of states (13 atoms, 144 k-points, 1,152-point k-mesh for the density of states): 11 s on 16 vCPUs (AMD EPYC).", "r²SCAN+SOC single point with density of states (13 atoms, 144 k-points, 1,152-point k-mesh for the density of states): 1.8 min on 16 vCPUs (Intel Xeon).", "Together these used 57 vCPU-minutes."]}}